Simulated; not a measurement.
{"formula": "CdGaCl5", "space_group": "C2/c", "property": "relaxed structure and formation energy", "method": {"name": "r²SCAN+rVV10", "program": "dft"}, "notes": ["A learned potential took the relaxation's first steps, and DFT finished it. No distortion of lower symmetry was looked for, except any that an order of spins or orbitals brings, so the crystal may be unstable against one.", "The hull is built from a list of measured and predicted phases of these elements, in the same method. Most of those were relaxed by a learned potential and then loosely by DFT, which in a few left the potential's cell as it was.", "A label such as Cl1 counts that element's sites, in the structure's order.", "The formation energy is relative to hcp Cd, α-Ga and Cl₂ molecules.", "Our list of phases has no other structure of this formula, so none was compared.", "The gap of a halide in r²SCAN+rVV10 is typically 25 to 35% too narrow, by our tests."], "values": {"formation_energy_eV_per_atom": -1.359, "energy_above_hull_meV_per_atom": 52, "cohesive_energy_eV_per_atom": 2.92, "band_gap_eV": 3.34, "gap_is_direct": true, "least_direct_gap_eV": 3.34, "density_g_per_cm3": 3.13, "volume_Å3_per_atom": 27.28, "magnetic_order": "none", "dimensions_of_bonding": 3, "is_polar": false, "nearest_neighbours_Å": {"Ga–Cl": 2.18, "Cd–Cl": 2.5}, "neighbours": {"Cd": "6 Cl (2 at 2.50, 2 at 2.68 and 2 at 2.73 Å) [CdCl₆ octahedron, angles 82 to 98°]", "Ga": "4 Cl (2 at 2.18 and 2 at 2.19 Å) [GaCl₄ tetrahedron, angles 102 to 116°]", "Cl1": "2 Cd at 2.50 Å (142° apart)", "Cl2": "1 Ga at 2.18 Å and 1 Cd at 2.73 Å (Ga–Cl–Cd 133°)", "Cl3": "1 Ga at 2.19 Å and 1 Cd at 2.68 Å (Ga–Cl–Cd 129°)"}, "lowest_mixture_of_other_formulas": [{"formula": "CdGa2Cl8", "space_group": "Pc", "share_of_atoms": 0.786, "formation_energy_eV_per_atom": -1.405, "structure_is_from": "the Materials Project"}, {"formula": "CdCl2", "space_group": "R-3m", "share_of_atoms": 0.214, "formation_energy_eV_per_atom": -1.429, "structure_is_from": "the Materials Project"}], "energy_above_that_mixture_meV_per_atom": 52}, "structure": {"cell": {"a": 9.785, "b": 9.332, "c": 9.459, "beta": 117.84}, "sites": [["Cd", "4a", 0, 0, 0], ["Ga", "4e", 0, 0.4108, 0.25], ["Cl", "4e", 0, 0.9124, 0.25], ["Cl", "8f", 0.0247, 0.2864, 0.4557], ["Cl", "8f", 0.1972, 0.4419, 0.8374]], "relaxed_in": "r²SCAN+rVV10", "before_relaxation": {"source": "a calculated one from the Alexandria database", "space_group": "C2/c", "cell": {"a": 10.051, "b": 10.054, "c": 9.486, "beta": 118}, "sites": [["Cd", "4a", 0, 0, 0], ["Ga", "4e", 0, 0.3914, 0.25], ["Cl", "4e", 0, 0.9128, 0.25], ["Cl", "8f", 0.0157, 0.2734, 0.4526], ["Cl", "8f", 0.1923, 0.4677, 0.8367]]}}, "notes_on_the_results": {"notes": ["Through its 6 Cl, Cd shares corners with 2 Cd (Cd–Cl–Cd 142°) and 4 Ga. Through its 4 Cl, Ga shares corners with 4 Cd.", "No moments survive from a start with parallel spins.", "The band gap is direct, at Γ."], "on_the_method": {"known_error": "On compounds with a large volume per atom in our tests, it missed measured formation enthalpies by 0.06 eV per atom and volumes by 1.7% on average. Its competing phases and elements may have used any of our builds. Put on one zero, their energies agreed within 0.13 meV per atom in nine of ten, but about one magnetic run in fifty ended in another state."}}, "run_times": {"relaxation_and_ground_state": ["The learned potential PET-MAD, first guess at the structure, which DFT may not use (14 atoms): 7 s on 4 vCPUs (AMD EPYC).", "r²SCAN+rVV10 single point (14 atoms, 30 k-points, spin-polarised): 24 s on 4 vCPUs (Intel Xeon).", "r²SCAN+rVV10 single point (14 atoms, 128 k-points): 9 s on 16 vCPUs (Intel Xeon).", "r²SCAN+rVV10 relaxation (14 atoms, 30 k-points, 6 steps): 9 s on 16 vCPUs (Intel Xeon).", "r²SCAN+rVV10 single point with band energies (14 atoms, 30 k-points, bands at 72 k-points): 8 s on 16 vCPUs (AMD EPYC).", "r²SCAN+rVV10 single point with band energies (14 atoms, 30 k-points, bands at 5 k-points): 17 s on 4 vCPUs (Intel Xeon).", "Together these used 10 vCPU-minutes."]}}